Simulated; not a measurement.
{"material": "amorphous SiO₂/largely crystalline HfO₂ with an oxide layer of 50% Ga and 50% Po", "family": "dipole layers between amorphous silica and largely crystalline hafnia", "design": {"dopant": "Ga", "codopant": "Po", "share": 50}, "added_cations_1e14_per_cm2": {"Ga": 3.63, "Po": 3.63}, "method": "Learned potentials made this structure. NEP89 quenched the two films, and PET-MAD relaxed them, and then, with every mass set to 25 u, melted the middle of the stack at 5000 K, held it at 3200 K for 4.5 ps, cooled it to 1400 K in 9 ps and then to 100 K, and relaxed it. r²SCAN at 500 eV (PAW, Γ point, dipole correction) then relaxed it for up to 12 steps, towards 0.12 eV/Å. Atoms tagged 0 stayed where the potentials put them, and those tagged 2 moved as one body. The undoped stacks' and crystalline oxides' values were calculated beforehand in the DFT code, with the same PAW files. A threshold shift is the vacuum step of a blank, which is the same stack with a layer of HfO₂, less this stack's.", "check_against_measurements": "This method missed its check: for six elements, differences between mean shifts were 0.32 V off, where 0.25 was allowed and predicting no change gives 0.44. That supports a large change's direction, and not its size. The other quantities are unchecked. No measured shift was compared for Ga. No measured shift was compared for Po.", "limits": "There is no silicon channel, gate metal or fixed charge, and the layer was put at the interface by hand. The potentials have no explicit long-range electrostatics. PET-MAD's energies favour large dipoles more than r²SCAN's do, so it probably exaggerates differences between layers. The slab's free faces can set its gap. The melt's height is fixed by an assumed volume for each oxide, which the added thickness mostly repeats.", "note": "This is one small glass. Its step scatters from glass to glass by 0.6 to 1.2 V, depending on the layer, so only the mean of many is a prediction. A state's shares are as the DFT code divides it among the atoms, and another division would give other shares.", "zero_of_the_shifts": "The blank only adds HfO₂ to HfO₂, which should shift nothing, yet its vacuum step lies 0.26 ± 0.05 V from that of the stack with no layer, for an unknown cause. So the zero of these shifts is unsure by about that much, and those from the blank were mostly more negative than the measured ones.", "threshold_shift_of_all_cells_V": {"mean": -0.516, "standard_error": 0.066, "cells": 127, "mean_from_the_stack_with_no_layer": -0.252}, "r2SCAN": {"vacuum_step_hafnia_less_silica_eV": -0.645, "slab_gap_eV": 2.735, "highest_filled_state_shares": {"Si": 0.0, "O": 0.95, "Hf": 0.05, "Po": 0.0, "Ga": 0.0}, "lowest_empty_state_shares": {"Si": 0.04, "O": 0.47, "Hf": 0.0, "Po": 0.49, "Ga": 0.0}, "threshold_shift_V": -0.982, "largest_force_left_eV_per_angstrom": 0.079, "dopants": {"Ga": {"effective_coordination_number": 4.03, "oxygen_bond_angstrom": 1.88, "share_of_its_oxygens_on_Si": 0.47, "share_of_its_oxygens_on_Hf": 0.73}, "Po": {"effective_coordination_number": 3.23, "oxygen_bond_angstrom": 2.052, "share_of_its_oxygens_on_Si": 0.38, "share_of_its_oxygens_on_Hf": 0.54}}, "Si_O_Si_bridges": 41, "oxygens_on_one_Si": 14, "O_O_bonds": 0}, "structure_from_the_learned_potentials": {"cell_angstrom": [10.5, 10.5, 29.0], "elements": "Si Si O O Si O O Si O Si Si Si O O O O Si Si O O O O Si O O O O O Si O Si O O O O O Si O Si O Si O O O O O O O O O Si O Si Si Si Si O Si O O O O O Si Si O O O O O O Si O O O O O O Hf O O O O O Hf O O Hf O Hf O O Hf O O O Hf Hf O Hf Hf O O Hf O O O O Hf Hf O Hf Hf Hf O O O O Hf O O O O O O O Hf O Hf Hf O O Hf O O O O Hf Hf Hf O Hf O O O O O O O Po O O Po O Ga Ga Po Po O O Ga O O O Ga O", "tags": "1001111011100101110100101010010110101001110001111110100011100001001110101122122121122222211111211212222112122221212111122211111121222121212111221111111111111111111111", "positions_angstrom": [[7.205, 0.98, 12.747], [10.06, 7.42, 6.29], [2.42, 7.739, 7.429], [3.757, 8.075, 9.723], [9.774, 9.743, 13.162], [0.522, 3.342, 9.452], [6.783, 6.058, 9.787], [6.4, 3.985, 6.837], [6.006, 8.111, 11.278], [1.706, 1.092, 12.297], [8.659, 2.458, 15.095], [7.18, 6.887, 5.984], [9.618, 8.591, 7.342], [1.611, 2.65, 12.747], [2.889, 2.609, 8.353], [0.606, 9.287, 9.716], [9.633, 3.126, 10.258], [7.399, 4.581, 9.56], [6.654, 5.325, 5.894], [3.593, 6.776, 11.897], [2.307, 5.9, 5.633], [6.117, 7.909, 5.254], [5.262, 4.153, 11.185], [0.992, 3.598, 6.827], [4.167, 4.404, 9.991], [8.722, 7.001, 5.424], [9.097, 7.41, 10.026], [6.251, 1.048, 8.401], [8.091, 9.01, 7.707], [8.106, 3.804, 15.949], [3.432, 8.661, 8.279], [1.869, 0.813, 10.688], [9.889, 8.574, 12.07], [0.709, 1.144, 8.274], [8.892, 4.584, 10.117], [4.889, 4.062, 7.406], [2.011, 6.625, 12.266], [2.571, 5.163, 8.107], [4.986, 8.916, 5.878], [1.099, 6.986, 10.955], [1.499, 0.078, 9.248], [8.264, 10.3, 13.101], [0.806, 8.001, 5.386], [0.138, 6.085, 7.051], [6.625, 2.439, 6.256], [5.735, 0.548, 13.298], [7.026, 0.932, 11.126], [1.659, 7.601, 13.49], [9.747, 3.013, 11.848], [8.72, 1.937, 9.538], [4.377, 8.01, 11.198], [2.778, 10.134, 8.272], [10.448, 8.08, 10.598], [1.266, 2.675, 8.162], [3.678, 4.028, 8.473], [6.469, 0.862, 6.776], [5.948, 5.33, 12.128], [4.298, 10.255, 13.247], [7.706, 2.244, 13.705], [7.447, 4.266, 8.036], [7.717, 10.283, 6.72], [4.834, 8.659, 7.485], [3.55, 8.438, 5.192], [7.479, 0.832, 9.552], [1.484, 5.181, 6.882], [7.299, 7.582, 7.47], [0.385, 0.345, 12.855], [7.974, 9.796, 9.172], [9.996, 9.093, 17.602], [5.354, 0.035, 5.851], [4.021, 9.389, 11.926], [2.321, 7.546, 5.814], [0.103, 3.009, 17.363], [5.485, 8.024, 16.801], [3.671, 4.288, 23.757], [6.116, 7.783, 23.805], [7.686, 0.583, 20.166], [6.436, 6.031, 21.993], [7.553, 0.783, 22.272], [5.539, 5.669, 19.1], [3.715, 6.028, 21.796], [1.168, 0.529, 15.889], [2.343, 7.658, 20.119], [8.97, 9.53, 21.796], [7.554, 4.282, 22.279], [8.924, 7.783, 23.753], [3.67, 0.784, 23.748], [2.304, 7.78, 22.274], [6.111, 0.778, 23.798], [6.787, 4.306, 18.177], [2.451, 0.805, 20.224], [0.511, 6.868, 16.305], [9.006, 9.543, 19.503], [4.822, 0.474, 19.408], [8.918, 0.785, 23.749], [10.022, 5.55, 14.262], [1.058, 7.708, 18.132], [10.218, 6.03, 23.382], [10.247, 7.853, 19.714], [2.305, 4.282, 22.279], [4.969, 9.528, 23.376], [6.435, 2.533, 21.99], [1.19, 9.531, 21.994], [3.186, 3.69, 13.57], [6.508, 3.492, 10.376], [6.115, 4.278, 23.808], [10.168, 0.699, 19.159], [8.963, 2.536, 21.796], [4.967, 6.029, 23.384], [2.301, 0.783, 22.277], [3.714, 2.539, 21.798], [9.042, 6.162, 19.655], [7.556, 7.78, 22.278], [3.704, 2.36, 19.642], [1.186, 6.03, 21.987], [9.927, 9.011, 14.629], [4.793, 8.044, 19.614], [7.733, 7.762, 20.132], [6.528, 0.948, 18.522], [8.922, 4.288, 23.754], [3.718, 9.528, 21.792], [1.184, 2.531, 21.987], [5.829, 0.547, 16.653], [2.893, 6.291, 17.788], [2.881, 4.265, 20.097], [7.368, 9.471, 18.208], [10.371, 4.849, 16.332], [3.409, 2.569, 15.096], [10.217, 9.53, 23.383], [3.683, 6.114, 19.674], [0.866, 7.778, 23.804], [0.86, 0.783, 23.806], [4.966, 2.531, 23.383], [1.813, 4.448, 15.892], [0.865, 4.279, 23.804], [7.904, 4.461, 20.022], [3.674, 7.782, 23.747], [3.377, 9.548, 19.622], [10.216, 2.531, 23.381], [6.379, 7.605, 18.534], [2.306, 9.198, 18.023], [1.843, 2.27, 16.31], [6.44, 9.529, 21.985], [8.964, 6.033, 21.796], [4.595, 3.208, 12.304], [5.536, 2.853, 18.839], [5.407, 4.865, 16.612], [2.842, 2.315, 17.93], [10.414, 5.502, 18.353], [7.556, 6.852, 11.489], [8.76, 1.003, 15.806], [4.032, 5.377, 14.526], [9.781, 2.633, 19.281], [7.995, 2.497, 18.268], [0.12, 3.991, 13.127], [3.506, 5.324, 16.354], [6.23, 9.4, 15.575], [6.208, 5.058, 14.588], [3.021, 0.713, 13.161], [7.81, 6.159, 17.968], [10.103, 10.261, 16.212], [4.412, 9.352, 14.595], [1.74, 5.062, 12.699], [10.186, 3.037, 14.738], [0.245, 7.274, 14.548], [6.874, 6.883, 14.428]]}, "structure_after_r2SCAN": {"cell_angstrom": [10.5, 10.5, 29.0], "elements": "Si Si O O Si O O Si O Si Si Si O O O O Si Si O O O O Si O O O O O Si O Si O O O O O Si O Si O Si O O O O O O O O O Si O Si Si Si Si O Si O O O O O Si Si O O O O O O Si O O O O O O Hf O O O O O Hf O O Hf O Hf O O Hf O O O Hf Hf O Hf Hf O O Hf O O O O Hf Hf O Hf Hf Hf O O O O Hf O O O O O O O Hf O Hf Hf O O Hf O O O O Hf Hf Hf O Hf O O O O O O O Po O O Po O Ga Ga Po Po O O Ga O O O Ga O", "tags": "1001111011100101110100101010010110101001110001111110100011100001001110101122122121122222211111211212222112122221212111122211111121222121212111221111111111111111111111", "positions_angstrom": [[7.068, 0.781, 12.694], [10.06, 7.42, 6.29], [2.42, 7.739, 7.429], [3.762, 7.95, 9.656], [9.615, 9.55, 13.095], [0.474, 3.349, 9.42], [6.709, 6.0, 9.769], [6.4, 3.985, 6.837], [5.95, 8.042, 11.311], [1.55, 0.9, 12.306], [8.594, 2.162, 15.004], [7.18, 6.887, 5.984], [9.618, 8.591, 7.342], [1.509, 2.461, 12.752], [2.889, 2.609, 8.353], [0.566, 9.216, 9.637], [9.583, 3.066, 10.203], [7.347, 4.532, 9.561], [6.654, 5.325, 5.894], [3.542, 6.685, 11.843], [2.307, 5.9, 5.633], [6.117, 7.909, 5.254], [5.221, 4.063, 11.154], [0.992, 3.598, 6.827], [4.135, 4.399, 9.987], [8.722, 7.001, 5.424], [9.022, 7.341, 9.923], [6.251, 1.048, 8.401], [8.091, 9.01, 7.707], [8.034, 3.484, 15.885], [3.432, 8.661, 8.279], [1.773, 0.713, 10.695], [9.802, 8.433, 11.958], [0.709, 1.144, 8.274], [8.823, 4.528, 10.171], [4.889, 4.062, 7.406], [1.945, 6.478, 12.145], [2.571, 5.163, 8.107], [4.986, 8.916, 5.878], [1.061, 6.9, 10.828], [1.458, 0.03, 9.225], [8.065, 10.023, 13.014], [0.806, 8.001, 5.386], [0.138, 6.085, 7.051], [6.625, 2.439, 6.256], [5.565, 0.431, 13.175], [6.991, 0.874, 11.08], [1.539, 7.404, 13.388], [9.688, 2.828, 11.768], [8.685, 1.904, 9.446], [4.322, 7.924, 11.148], [2.778, 10.134, 8.272], [10.398, 7.986, 10.486], [1.266, 2.675, 8.162], [3.678, 4.028, 8.473], [6.469, 0.862, 6.776], [5.954, 5.214, 12.092], [4.17, 10.077, 13.168], [7.612, 2.012, 13.644], [7.447, 4.266, 8.036], [7.717, 10.283, 6.72], [4.834, 8.659, 7.485], [3.55, 8.438, 5.192], [7.461, 0.801, 9.528], [1.484, 5.181, 6.882], [7.299, 7.582, 7.47], [0.169, 0.215, 12.798], [7.958, 9.765, 9.173], [9.943, 8.671, 17.406], [5.354, 0.035, 5.851], [3.904, 9.336, 11.763], [2.321, 7.546, 5.814], [0.058, 2.653, 17.168], [5.345, 7.61, 16.593], [3.601, 3.791, 23.514], [6.046, 7.286, 23.561], [7.604, 0.093, 19.922], [6.366, 5.534, 21.749], [7.483, 0.286, 22.029], [5.475, 5.189, 18.867], [3.645, 5.53, 21.553], [1.111, 0.205, 15.702], [2.265, 7.172, 19.876], [8.9, 9.033, 21.552], [7.483, 3.785, 22.035], [8.854, 7.286, 23.51], [3.6, 0.286, 23.504], [2.234, 7.283, 22.031], [6.041, 0.281, 23.554], [6.739, 3.83, 17.936], [2.385, 0.323, 19.972], [0.407, 6.491, 16.124], [8.92, 9.076, 19.271], [4.748, -0.002, 19.148], [8.847, 0.288, 23.506], [9.861, 5.306, 14.06], [1.004, 7.267, 17.961], [10.148, 5.533, 23.138], [10.161, 7.402, 19.514], [2.234, 3.785, 22.035], [4.899, 9.032, 23.133], [6.365, 2.036, 21.747], [1.12, 9.034, 21.751], [3.089, 3.528, 13.49], [6.444, 3.41, 10.306], [6.045, 3.781, 23.565], [10.069, 0.252, 18.885], [8.893, 2.039, 21.553], [4.896, 5.532, 23.141], [2.231, 0.286, 22.034], [3.644, 2.042, 21.555], [8.962, 5.715, 19.432], [7.486, 7.283, 22.035], [3.639, 1.88, 19.412], [1.115, 5.533, 21.744], [9.787, 8.743, 14.512], [4.722, 7.546, 19.397], [7.643, 7.292, 19.887], [6.452, 0.487, 18.284], [8.852, 3.791, 23.511], [3.647, 9.031, 21.549], [1.114, 2.034, 21.744], [5.774, 0.114, 16.415], [2.79, 5.822, 17.593], [2.814, 3.778, 19.868], [7.296, 8.993, 17.946], [10.264, 4.501, 16.168], [3.438, 2.374, 14.964], [10.146, 9.033, 23.14], [3.625, 5.622, 19.457], [0.796, 7.282, 23.561], [0.79, 0.286, 23.562], [4.896, 2.034, 23.14], [1.723, 4.13, 15.564], [0.794, 3.782, 23.561], [7.866, 3.977, 19.759], [3.603, 7.284, 23.503], [3.322, 9.069, 19.392], [10.145, 2.034, 23.138], [6.292, 7.131, 18.295], [2.256, 8.737, 17.788], [1.789, 1.953, 16.089], [6.37, 9.032, 21.741], [8.893, 5.536, 21.552], [4.54, 3.101, 12.242], [5.463, 2.381, 18.564], [5.339, 4.471, 16.392], [2.736, 1.936, 17.721], [10.372, 5.082, 18.164], [7.515, 6.808, 11.408], [8.732, 0.687, 15.649], [4.014, 5.198, 14.36], [9.704, 2.169, 19.072], [7.947, 2.018, 18.056], [0.043, 3.82, 13.033], [3.447, 4.926, 16.165], [6.152, 8.946, 15.388], [6.139, 4.833, 14.426], [2.811, 0.433, 13.203], [7.749, 5.709, 17.732], [10.066, 9.946, 16.125], [4.371, 9.026, 14.382], [1.673, 4.901, 12.523], [10.08, 2.791, 14.609], [0.122, 7.011, 14.413], [6.829, 6.653, 14.338]]}, "run_times": ["melt and quench of 2 cells with the learned potential PET-MAD, 64 runs (166 atoms): 2,006 to 6,921 s each on 4 vCPUs (AMD EPYC, Intel Xeon).", "r²SCAN relaxation, 128 runs (166 atoms): 451 to 1,874 s each on 16 vCPUs (AMD EPYC, Intel Xeon).", "HSE06 single point, 4 runs (166 atoms): 658 to 1,834 s each on 16 vCPUs (AMD EPYC, Intel Xeon)."]}